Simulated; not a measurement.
{"formula": "Hf4Co2Bi5", "space_group": "P2/m", "property": "orbital make-up of the electronic states", "method": {"name": "r²SCAN+rVV10, with Löwdin's projections of the states", "program": "our DFT code", "known_error": "In our tests on 61 crystals, our DFT code and VASP agreed within 0.05 eV on a centre and 1 point on a share nine times in ten, but another choice of orbitals often changes a share by 10 to 60% of itself, and typically moves a centre by 0.1 eV, or by 0.3 for an early metal's d and 0.7 for a metal's p."}, "notes": ["Our DFT code projects the states on free atoms' orbitals, made orthogonal by Löwdin's method, and our own script averages over energy, so counts and shares are approximate.", "A shell's centre is the mean energy of the middle 80% of its filled states, over all its element's atoms, and its marks are the means around their 10% and 90% points. Its count includes its share of the bonds, so a formally empty shell has one too.", "Energies are from the Fermi level, and states are counted down to −12 eV, or −17 for Hf 5d, Bi 6s and Bi 6p. A shell may have gaps between its marks, so its centre is a mean and needn't be a level. Weight in a distant band can pull a mark far out, and the centre too.", "Densities of states are of both spins, and are converged to about 5%, except beside narrow peaks and in dips. Those at the Fermi level are averaged over about 0.1 eV, so beside a steep edge they take in its tail.", "The rest of the states lies in shells that aren't named, such as most elements' outer s, or in no orbital, as between the atoms. Most metals' empty p shells aren't projected on, so their neighbours' counts and shares take in part of that weight.", "These states are calculated without spin–orbit coupling, which would split Bi 6p and Hf 5d.", "The remaining notes are on the crystal's structure and ground state.", "r²SCAN puts the magnetic metals Cr, Fe and Co too low in energy beside many of their compounds, so one that has been made can seem unstable, most of all where that element is among its competing phases."], "caution": "The crystal's structure or ground state is in some doubt; see the notes after the results.", "values": {"filled_shells": {"Hf 5d": {"electrons_per_atom": 3.0, "centre_eV": -2.57, "lower_mark_eV": -6.3, "upper_mark_eV": -0.7}, "Co 3d": {"electrons_per_atom": 7.9, "centre_eV": -2.26, "lower_mark_eV": -3.6, "upper_mark_eV": -0.9}, "Bi 6s": {"electrons_per_atom": 1.8, "centre_eV": -10.92, "lower_mark_eV": -12.1, "upper_mark_eV": -5.8}, "Bi 6p": {"electrons_per_atom": 3.4, "centre_eV": -2.72, "lower_mark_eV": -5.2, "upper_mark_eV": -0.7}}, "states_at_the_fermi_level_per_eV_per_atom": 0.45, "mean_states_per_eV_per_atom_in_ranges_from_the_fermi_level": {"−1.5 to 0 eV": 0.71, "−0.3 to 0 eV": 0.44, "0 to 0.3 eV": 0.49, "0 to 1.5 eV": 0.68}, "shares_at_the_fermi_level_percent": {"Bi 6p": 38, "Hf 5d": 34, "Co 3d": 19, "Bi 6s": 2, "the rest": 6}, "states_at_the_fermi_level_per_eV_per_atom_of_its_element": {"Hf 5d": 0.42, "Co 3d": 0.47, "Bi 6s": 0.023, "Bi 6p": 0.37}}, "structure": {"cell": {"a": 8.516, "b": 3.351, "c": 11.299, "beta": 113.61}, "sites": [["Hf", "2m", 0.0416, 0, 0.7907], ["Hf", "2m", 0.202, 0, 0.5489], ["Co", "2n", 0.0163, 0.5, 0.6166], ["Bi", "1b", 0, 0.5, 0], ["Bi", "2n", 0.3008, 0.5, 0.3536], ["Bi", "2n", 0.3584, 0.5, 0.8067]], "relaxed_in": "r²SCAN+rVV10", "starting_structure": "a calculated one from the Alexandria database"}, "ground_state": {"method": "r²SCAN+rVV10", "program": "our DFT code", "energy_above_hull_meV_per_atom": 143, "magnetic_order": "antiferromagnetic"}, "notes_on_the_results": {"notes": ["Within 1.5 eV of the Fermi level the density of states, per eV and atom and averaged over about 0.1 eV, is highest (1.05) at +1.25 eV. Within 1.5 eV of the Fermi level it is lowest (0.40) at +0.65 eV.", "The remaining notes are on the crystal's structure and ground state.", "DFT often gives a metal weak moments that the real one lacks, so this one's may not be real."]}, "run_times": {"this_property": ["Our DFT code, r²SCAN+rVV10 single point with density of states (22 atoms, 144 k-points, 847-point k-mesh for the density of states, spin-polarised): 10 min on 16 vCPUs (Intel Xeon)."]}}